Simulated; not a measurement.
{"formula": "Ag2VO2(AsO4)", "space_group": "P-1", "property": "point defect", "of": {"defect": "Si on V's site"}, "method": {"name": "HSE06 supercell at one k-point, with the atoms held where r²SCAN left them after a search in PBEsol, and corrected for its size", "program": "VASP 6.6.1, with our DFT code for the band gap and the permittivities, and pydefect 0.10.1 for the correction"}, "notes": ["Charges from +3 to −1 were calculated, in a supercell of 100 atoms whose images lie 9.8 Å apart. There, at one mean-value k-point, away from Γ, VASP relaxed 14 defect structures with PBEsol, and then, with r²SCAN, the best at each charge that the defect held. A relaxation stops, often at its first step in the second functional, once it is predicted to gain under 4 meV more in the first or 8 meV in the second, and that gain is counted. One that runs out of steps may have up to 50 meV left. The size correction (after Kumagai and Oba) uses a static permittivity of 9 to 27 by axis.", "The remaining notes are on the crystal's structure and ground state.", "r²SCAN puts Cu's and Ag's filled d levels too high, so such a compound's gap is typically 0.8 to 1.5 eV too narrow, and can close."], "caution": "Some of these results are doubtful; see the notes after them.", "values": {"stable_charges": null, "transition_levels": null}, "structure": {"cell": {"a": 6.424, "b": 6.376, "c": 7.098, "alpha": 92.69, "beta": 115.85, "gamma": 89.47}, "sites": [["Ag", "2i", 0.1098, 0.3851, 0.2106], ["Ag", "2i", 0.3136, 0.5956, 0.6514], ["V", "2i", 0.1196, 0.08, 0.7296], ["As", "2i", 0.3461, 0.8504, 0.1906], ["O", "2i", 0.0022, 0.7952, 0.4999], ["O", "2i", 0.1653, 0.9966, 0.2579], ["O", "2i", 0.2103, 0.2685, 0.9083], ["O", "2i", 0.2259, 0.8114, 0.926], ["O", "2i", 0.3963, 0.6191, 0.3075], ["O", "2i", 0.4075, 0.0053, 0.7201]], "relaxed_in": "r²SCAN", "starting_structure": "a calculated one from the Materials Project"}, "ground_state": {"method": "r²SCAN", "program": "our DFT code", "energy_above_hull_meV_per_atom": 1, "magnetic_order": "none"}, "notes_on_the_results": {"notes": ["VASP then ran HSE06 on five of the defect's structures and on the perfect cell, with the atoms held. Those are the states that were stable in r²SCAN or might become so, and the hybrid hasn't tested any other charge. The valence-band top is the perfect cell's highest level, moved by r²SCAN's step from its k-point to the true top, and the gap of 2.9 eV is HSE06's by our DFT code.", "Its levels in HSE06 aren't settled, since not every run finished soundly.", "Counting from the valence-band top, the study from r²SCAN's energies, in the same gap, has (+1/0) at 0.22 eV; (0/−1) at 1.31 eV.", "These further numbers aren't settled. By HSE06's own states, at +1, 0 and −1, (+1/0) lies 0.66 eV above the valence-band top, and (0/−1) lies 1.16 eV above the valence-band top.", "The remaining notes are on the crystal's structure and ground state.", "The crystal's relaxation moved far from the starting structure."], "on_the_method": {"known_error": "Only two deep acceptors' levels were checked, which were 0.06 and 0.13 eV deeper than measured."}}, "run_times": {"this_property": ["Our DFT code, r²SCAN single point (20 atoms, 36 k-points): 11 s on 4 vCPUs (AMD EPYC).", "Our DFT code, HSE06 single point with band energies (20 atoms, 36 k-points, bands at 8 k-points): 3.4 min on 16 vCPUs (AMD EPYC).", "Our DFT code, r²SCAN single point with band energies (20 atoms, 72 k-points, bands at 4 k-points): 10 s on 16 vCPUs (AMD EPYC).", "Our DFT code, r²SCAN DFPT Γ-point phonons, permittivity and Born charges with their ground state (20 atoms, 72 k-points, further k-points of its own for the field's response): 2.2 min on 16 vCPUs (AMD EPYC).", "Our DFT code, r²SCAN DFPT Γ-point phonons with their ground state (20 atoms, 240 k-points): 4.2 min on 16 vCPUs (AMD EPYC).", "pydefect, finite-size charge corrections, 24 runs: 2 to 6 s each on 4 vCPUs (AMD EPYC), summing to 76 s.", "Its runs, timed or not, include those on the perfect crystal, and the semilocal search for the defect's structures."]}}